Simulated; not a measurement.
{"formula": "CaO", "space_group": "Pm-3m", "property": "dielectric response", "method": {"name": "r²SCAN perturbation theory, at 0 K", "program": "dft", "known_error": "In our tests against measurements, in r²SCAN, electronic permittivities of main-group and closed-shell compounds were typically 4% too high (65 crystals), and static ones over 40 were from 6 to 130% too high, the largest worst (8, mostly measured at room temperature)."}, "notes": ["The indices and the reflectance, at normal incidence, hold well below the gap and above the vibrations, and the polarisability is by Clausius and Mossotti's relation.", "The listed frequencies are harmonic, at Γ and transverse, with each degenerate set given once. Stability away from Γ wasn't calculated.", "The remaining notes are on the crystal's structure and ground state.", "The gap in r²SCAN is typically 20 to 30% too narrow, by our tests."], "values": {"static_permittivity": 51.7, "electronic_permittivity": 4.13, "ionic_permittivity": 47.6, "refractive_index": 2.03, "principal_refractive_indices": [2.032, 2.032, 2.032], "birefringence": 0.0, "reflectance_below_the_gap": 0.116, "electronic_polarisability_Å3_per_formula_unit": 2.98, "static_permittivity_tensor": [[51.7, 0, 0], [0, 51.7, 0], [0, 0, 51.7]], "electronic_permittivity_tensor": [[4.13, 0, 0], [0, 4.13, 0], [0, 0, 4.13]], "born_charges_e": [{"site": "Ca", "mean": 2.51}, {"site": "O", "mean": -2.51}], "infrared_active_frequencies_cm-1": [153], "permittivity_that_each_adds": [47.6], "other_optical_frequencies_cm-1": [], "highest_polar_longitudinal_frequency_cm-1": 540}, "measured": ["Measured on CaO (rocksalt, Fm-3m): electronic permittivity 3.33.", "Measured on CaO (Fm-3m): electronic permittivity 3.27.", "Measured on CaO (rock-salt, Fm-3m): electronic permittivity 3.3.", "Measured on CaO (Fm-3m): highest zone-centre phonon 295 cm⁻¹ (infrared dielectric response).", "Measured on CaO (Fm-3m): highest zone-centre phonon 311 cm⁻¹.", "Measured on CaO (lime, Fm-3m): refractive index 1.838 (at 589 nm).", "Measured on CaO (lime, cubic, Fm-3m): refractive index 1.837 (at 589 nm).", "Measured on CaO (Fm-3m): static permittivity 11.1 (infrared dielectric response).", "Measured on CaO (Fm-3m): static permittivity 11.8 (283 K, dielectric measurement at 2 MHz).", "Measured on CaO (NaCl type, Fm-3m): static permittivity 12.", "Measured on CaO (NaCl type, Fm-3m): zone-centre LO phonon 587 cm⁻¹ (infrared reflection analysis).", "Measured on CaO (Fm-3m): zone-centre LO phonon 577 cm⁻¹."], "structure": {"cell": {"a": 2.903}, "sites": [["Ca", "1a", 0, 0, 0], ["O", "1b", 0.5, 0.5, 0.5]], "relaxed_in": "r²SCAN", "starting_structure": "a calculated one from the Materials Cloud three-dimensional crystals database, as copied in the data set Massive Atomic Diversity"}, "ground_state": {"method": "r²SCAN", "program": "dft", "energy_above_hull_meV_per_atom": 477, "magnetic_order": "none"}, "notes_on_the_results": {"notes": ["The ions' part of the static permittivity comes from the vibration at 153 cm⁻¹, whose kinetic energy is 71% O and 29% Ca.", "The structure's symmetry forbids piezoelectricity.", "The remaining notes are on the crystal's structure and ground state.", "The crystal lies 477 meV per atom above another structure of this formula, a measured one (COD 9006712) in space group Fm-3m."]}, "run_times": {"this_property": ["r²SCAN DFPT Γ-point phonons, permittivity and Born charges with their ground state (2 atoms, 500 k-points, further k-points of its own for the field's response): 9 s on 4 vCPUs (AMD EPYC)."]}}